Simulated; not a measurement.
{"formula": "ZnBeS2", "space_group": "I-42d", "property": "lattice thermal conductivity", "of": {"temperature_K": 600}, "method": {"name": "the phonons' Boltzmann equation with three-phonon, four-phonon and isotope scattering, and wave-like tunnelling between branches, on forces from r²SCAN", "program": "The DFT code, phono3py 4.13 and FourPhonon 1.3, with our own scripts for the force constants", "known_error": "In our test of r²SCAN near 300 K on 44 crystals that are bonded in three dimensions, it lay typically 13% above single crystals' measured values and 50% above polycrystals', and one in ten was off by a factor of 2."}, "notes": ["Zn and Be are ordered here on sites with like surroundings, over which a real sample may mix them at random. The conductivity is the ordered model's. Scattering by disorder is left out, so the disordered alloy's may be several times lower, above all where it mixes unlike masses.", "The conductivity is a mean over directions, for the perfect lattice as it is at 0 K, whether or not that survives to this temperature.", "The force constants were fitted to the forces in 140 randomly displaced supercells, with Born charges found by perturbation theory with r²SCAN.", "The strongest bonds set the cubic forces' share, which says little of a loosely held atom.", "The carriers' medians are weighted by the heat that each mode carries, and that of the free path needn't be the product of the other two. These medians follow whichever modes still carry the heat, so more scattering can raise them.", "Branches are counted from the lowest at each wavevector.", "The phonons' mesh has 1,210 wavevectors, and a listed mode's share of the heat is that of all its equivalent wavevectors together. The modes nearest Γ also stand for the longer waves that the mesh misses, so their shares, and those of the lowest frequencies, depend on the mesh.", "Tunnelling between branches is in the conductivity, and is left out of the shares of the heat and of the medians.", "The grains' walls are taken to scatter every phonon. The values by axis within one grain have the bulk crystal's tunnelling.", "Wavevectors q are in the reciprocal axes of the conventional cell.", "The remaining notes are on the crystal's structure and ground state.", "The gap in r²SCAN is typically 20 to 30% too narrow, by our tests."], "values": {"conductivity_W_per_m_K": 9.0, "conductivity_by_axis_W_per_m_K": {"a": 9.0, "b": 9.0, "c": 8.9}, "isotopically_pure_conductivity_W_per_m_K": 9.2, "conductivity_in_100_nm_grains_W_per_m_K": 4.3, "conductivity_by_axis_within_one_100_nm_grain_W_per_m_K": {"a": 4.4, "b": 4.4, "c": 4.1}, "frequency_below_which_heat_is_carried_in_100_nm_grains_cm-1": {"50%": 73, "90%": 211}, "percent_of_heat_by_the_lowest_three_branches_in_100_nm_grains": 80, "lattice_thermal_diffusivity_mm2_per_s": 3.9, "isochoric_heat_capacity_MJ_per_m3_K": 2.33, "heat_carriers": {"median_free_path_nm": 93, "median_speed_km_per_s": 3.3, "median_lifetime_ps": 29, "percent_of_heat_capacity_that_carries_half_the_heat": 0.41}, "frequency_below_which_heat_is_carried_cm-1": {"50%": 56, "90%": 107}, "percent_of_heat_by_frequency_cm-1": {"0 to 25": 5, "25 to 50": 36, "50 to 75": 33, "75 to 100": 15, "100 to 125": 3, "125 to 150": 2, "150 to 175": 0, "175 to 200": 0, "200 to 225": 1, "over 225": 4}, "percent_of_heat_by_branch": {"1": 35, "2": 24, "3": 31, "4": 1, "5": 2, "6": 1, "7 to 24": 6}, "modes_that_carry_the_most_heat": [{"branch": 3, "at": "q = (1/11, 0, 0)", "equivalent_wavevectors": 4, "frequency_cm-1": 37, "speed_km_per_s": 6.2, "lifetime_ps": 120, "percent_of_heat": 9.5}, {"branch": 3, "at": "q = (1/11, 0, 1/5)", "equivalent_wavevectors": 8, "frequency_cm-1": 58, "speed_km_per_s": 6.1, "lifetime_ps": 35, "percent_of_heat": 4.8}, {"branch": 1, "at": "q = (1/11, 0, 1/5)", "equivalent_wavevectors": 8, "frequency_cm-1": 27, "speed_km_per_s": 3.0, "lifetime_ps": 120, "percent_of_heat": 4.1}, {"branch": 3, "at": "q = (0, 0, 1/5)", "equivalent_wavevectors": 2, "frequency_cm-1": 40, "speed_km_per_s": 5.8, "lifetime_ps": 100, "percent_of_heat": 4.1}, {"branch": 1, "at": "q = (1/11, 1/11, 0)", "equivalent_wavevectors": 4, "frequency_cm-1": 26, "speed_km_per_s": 3.1, "lifetime_ps": 190, "percent_of_heat": 3.2}, {"branch": 3, "at": "q = (1/11, 1/11, 0)", "equivalent_wavevectors": 4, "frequency_cm-1": 56, "speed_km_per_s": 6.4, "lifetime_ps": 42, "percent_of_heat": 3.0}, {"branch": 2, "at": "q = (1/11, 0, 0)", "equivalent_wavevectors": 4, "frequency_cm-1": 25, "speed_km_per_s": 4.1, "lifetime_ps": 75, "percent_of_heat": 2.5}, {"branch": 2, "at": "q = (1/11, 1/11, 1/5)", "equivalent_wavevectors": 8, "frequency_cm-1": 37, "speed_km_per_s": 3.3, "lifetime_ps": 63, "percent_of_heat": 2.2}], "heat_capacity_weighted_anharmonic_linewidth_percent_of_frequency": 1.6, "cubic_forces_at_classical_thermal_displacements_percent_of_harmonic": 25, "four_phonon_percent_of_heat_carrying_phonons_scattering": 13, "tunnelling_percent_of_conductivity": 2}, "structure": {"cell": {"a": 5.152, "c": 10.127}, "sites": [["Zn", "4a", 0, 0, 0], ["Be", "4b", 0, 0, 0.5], ["S", "8d", 0.284, 0.25, 0.125]], "relaxed_in": "r²SCAN", "starting_structure": "a calculated one from the Alexandria database"}, "ground_state": {"method": "r²SCAN", "program": "dft", "energy_above_hull_meV_per_atom": 13, "magnetic_order": "none"}, "notes_on_the_results": {"notes": ["The conductivity would be 16% higher without four-phonon scattering, and unchanged in the relaxation-time approximation.", "Our own correction for the longest sound waves, which phono3py's mesh samples poorly, gives 17% of the conductivity.", "Tunnelling isn't calculated again for the mean values without four-phonon scattering, with one isotope of each element and in grains, but is held at 0.18 W/(m K).", "By the fitted force constants, the lowest optical mode at Γ is 117 cm⁻¹, moving the atoms mostly perpendicular to c, with 80% of its kinetic energy on Zn and 19% on S; and the lowest mode of the waves that double the cell, at q = (1/2, 1/2, 0), is 90 cm⁻¹, with 76% of its kinetic energy on Zn and 24% on S.", "A separate calculation of its harmonic spectrum, by frozen waves, found no imaginary mode at its own wavevectors."]}, "run_times": {"this_property": ["Drawing of randomly displaced supercells: 2 s on 4 vCPUs (AMD EPYC).", "r²SCAN single point, 64 runs: from 6 s (24 atoms, 32 k-points) to 14 s (40 atoms, 24 k-points) on 16 vCPUs (AMD EPYC), summing to 9.6 min.", "r²SCAN single point, 80 runs: from 10 s (24 atoms, 16 k-points) to 31 s (40 atoms, 2×2×2 k-mesh) on 4 vCPUs, summing to 21 min.", "r²SCAN DFPT permittivity and Born charges with their ground state (8 atoms, 75 k-points, further k-points of its own for the field's response): 28 s on 4 vCPUs (Intel Xeon).", "phono3py and FourPhonon, phonon Boltzmann transport with three-phonon scattering and randomly sampled four-phonon processes, after a fit of force constants to given forces (8 atoms, 1,210 three-phonon q-points): 2.0 min on 16 vCPUs (AMD EPYC).", "Together these used 4.5 vCPU-hours."]}}